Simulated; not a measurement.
{"reaction": "HfF3 → HfF2 + F", "what": "Loss of F from hafnium trifluoride as a radical, in the gas", "about": "Each species is calculated as one uncharged molecule in vacuum, in its lowest form found, whatever its form in a real solid, liquid or vapour. Molecules are chosen to fill series, and some have never been made.", "series": ["Loss of F from MF3 as a radical, in the gas", "Loss of X from HfX3 as a radical, in the gas", "Loss of F from HfFₙ as a radical, in the gas"], "method": {"program": "The DFT code, in Gaussian basis sets, with all electrons and scalar relativity (X2C).", "structures": "Shapes, conformers and spins were searched with the learned potential OrbMol-v2. The lowest few of each spin were then relaxed in PBE0-D3(BJ), which also gave the harmonic vibrations. That used x2c-TZVPPall on C and H, and the energies' basis on other atoms.", "energies": "Single points on those structures, each with a search for lower electronic states, in x2c-TZVPPall (quadruple zeta from K on) with added diffuse functions, and with no counterpoise correction. Open shells are unrestricted, and so is a singlet where that lowers it. Each species has the spin that is lowest in ωB97M-V, which is the main method. ωB97M(2) is a double hybrid. Its second-order term can fail badly for a partly filled d shell, above all in the first row.", "CCSD(T)": "On restricted Hartree–Fock orbitals, in x2c-TZVPPall, plus MP2's change on going to x2c-QZVPPall with added diffuse functions. Hf to Hg instead have cc-pwCVTZ-PP and cc-pwCVQZ-PP, with core potentials. The valence is correlated, with any shells just under it, and the rest is frozen. It isn't extrapolated to a complete basis.", "thermal_terms": "An ideal gas at 1 bar, of rigid rotors with PBE0-D3(BJ)'s unscaled harmonic vibrations. The entropy of modes under about 100 cm⁻¹ is damped by Grimme's formula. Only one conformer counts, so entropies and free energies of floppy molecules are rough. All the methods share these terms, and the spin–orbit shift.", "charges_and_bond_orders": "Intrinsic charges and spin populations come from the DFT code's own form of intrinsic atomic orbitals, and bond orders are Wiberg–Mayer indices in similar orbitals.", "spin_orbit_coupling": "Its shift is that of self-consistent two-component PBE0, in a triple-zeta basis with spin–orbit core potentials on heavy atoms. A light degenerate radical has its first-order lowering instead, and a free F, Cl or Br atom has its hydride's shift plus that lowering (an atom's from the DFT code's built-in PBE atom)."}, "check_against_measurements": "This reaction counts as unchecked, as the check had too few cases like it. On 30 measured transition metals' bond enthalpies (nearly all to F, Cl or methyl, and none of them to Zr or Hf), ωB97M-V is off by a mean of 18 kJ/mol (4.8%), and passes the marks that were set beforehand.", "check_of_the_search": "Of 139 random reactions that were searched again, with 2.5 times the effort and other random starts, 0 of 263 species and 2 of 32 saddles came out over 4 kJ/mol lower. The largest fall in a barrier was 41 kJ/mol (13%). The reaction enthalpies moved by a mean of 0.1 kJ/mol (0.04%). That leaves out 1 whose repeat hadn't ended.", "products_less_reactants": {"enthalpy_at_298_K_kJ_per_mol": {"ωB97M-V": 638.0, "PBE0-D3(BJ)": 649.1, "r²SCAN-D4": 673.1, "ωB97M(2)": 643.0, "CCSD(T)": 641.5}, "agreement": "The 5 values agree on its sign. They span 35 kJ/mol, or 5% of ωB97M-V's.", "its_parts_kJ_per_mol": {"ωB97M-V electronic energy": 646.8, "spin–orbit shift": -6.0, "PBE0-D3(BJ) zero-point energy": -5.4, "heating to 298 K": 2.6}, "PBE0-D3(BJ)_entropy_at_298_K_J_per_mol_K": 128, "ωB97M-V_Gibbs_energy_at_1_bar_kJ_per_mol": {"298 K": 600, "500 K": 573, "700 K": 546}, "D3(BJ)_dispersion's_part_of_PBE0's_value_kJ_per_mol": 1.1}, "the_broken_bond_in_PBE0-D3(BJ)": {"ligand": "F", "distances_Å": {"Hf–F": 1.89}, "bond_order": 0.85, "relaxed_force_constant_N_per_m": 423, "ligand's_intrinsic_charge_e": -0.5, "ligand's_Bader_charge_e": -0.73, "electronic_energy_to_part_the_unrelaxed_fragments_kJ_per_mol": 659, "their_relaxation_afterwards_kJ_per_mol": {"the rest": -2, "the ligand": 0}}, "ceilings_on_the_rate": {"method": "A rough ceiling, as no path was searched: the equilibrium constant, times the rate at which the two products would rejoin if every collision of hard spheres 5 Å across did so, and at most kT/h. A barrier to rejoining, a change of spin or the need to line up makes the real rate lower, perhaps by powers of ten. It's the forward rate alone, in the high-pressure limit, so a small molecule at a reactor's pressure can be far slower, and a surface far faster. The rates aren't checked against measurements, and an error of 10 kJ/mol changes one 8-fold at 300 °C. The methods share their entropies, whose error can be tenfold too, and isn't in the spread.", "200 °C": {"log10_of_the_rate_per_s": {"ωB97M-V": -53.7, "PBE0-D3(BJ)": -54.9, "r²SCAN-D4": -57.6, "ωB97M(2)": -54.3, "CCSD(T)": -54.1}, "spread_across_methods_in_powers_of_ten": 3.9, "in_ωB97M-V": {"set_by": "the products' parting", "ΔH_kJ_per_mol": 638, "log10_of_the_prefactor_of_exp(−ΔH/RT)_per_s": 16.7}}, "300 °C": {"log10_of_the_rate_per_s": {"ωB97M-V": -41.4, "PBE0-D3(BJ)": -42.4, "r²SCAN-D4": -44.6, "ωB97M(2)": -41.9, "CCSD(T)": -41.7}, "spread_across_methods_in_powers_of_ten": 3.2, "in_ωB97M-V": {"set_by": "the products' parting", "ΔH_kJ_per_mol": 638, "log10_of_the_prefactor_of_exp(−ΔH/RT)_per_s": 16.7}}, "400 °C": {"log10_of_the_rate_per_s": {"ωB97M-V": -32.8, "PBE0-D3(BJ)": -33.7, "r²SCAN-D4": -35.5, "ωB97M(2)": -33.2, "CCSD(T)": -33.1}, "spread_across_methods_in_powers_of_ten": 2.7, "in_ωB97M-V": {"set_by": "the products' parting", "ΔH_kJ_per_mol": 638, "log10_of_the_prefactor_of_exp(−ΔH/RT)_per_s": 16.7}}}, "species": [{"species": "HfF3", "name": "hafnium trifluoride", "formula": "F3Hf", "spin": "doublet", "⟨S²⟩_in_ωB97M-V": 0.751, "starts_relaxed": {"by the learned potential": 16, "by DFT, until clearly higher": 5}, "in_PBE0-D3(BJ)": {"bonds_to_the_centre": [{"ligand": "F", "count": 3, "distances_Å": {"Hf–F": 1.89}, "bond_order": 0.85, "relaxed_force_constant_N_per_m": 423, "ligand's_intrinsic_charge_e": -0.5}], "angles_degrees": {"F–Hf–F": [120]}, "centre's_charge_e": {"intrinsic": 1.5, "Bader": 2.2}, "centre's_intrinsic_spin_population": 1.03, "dipole_moment_D": 0.0, "highest_filled_level_eV": -6.08, "orbital_gap_eV": 3.48, "zero_point_energy_kJ_per_mol": 14.0, "entropy_at_298_K_J_per_mol_K": 318, "strongest_harmonic_infrared_bands_[cm⁻¹,km/mol]": [[154, 16], [656, 308]], "atoms_Å": "Hf 0.000 0.000 0.000; F 0.913 -1.106 -1.232; F 0.021 1.878 -0.219; F -0.929 -0.771 1.455"}}, {"species": "HfF2", "name": "hafnium difluoride", "formula": "F2Hf", "spin": "singlet", "spins_tried": ["singlet", "triplet"], "starts_relaxed": {"by the learned potential": 18, "by DFT, until clearly higher": 6}, "in_PBE0-D3(BJ)": {"bonds_to_the_centre": [{"ligand": "F", "count": 2, "distances_Å": {"Hf–F": 1.872}, "bond_order": 0.92, "relaxed_force_constant_N_per_m": 425, "ligand's_intrinsic_charge_e": -0.48}], "angles_degrees": {"F–Hf–F": [126]}, "centre's_charge_e": {"intrinsic": 0.95, "Bader": 1.47}, "dipole_moment_D": 1.09, "highest_filled_level_eV": -5.82, "orbital_gap_eV": 3.48, "zero_point_energy_kJ_per_mol": 8.6, "entropy_at_298_K_J_per_mol_K": 287, "strongest_harmonic_infrared_bands_[cm⁻¹,km/mol]": [[107, 2], [661, 113], [673, 38]], "atoms_Å": "Hf 0.000 0.000 0.000; F -0.351 0.483 1.774; F 1.226 -1.293 -0.574"}}, {"species": "F", "name": "fluorine atom", "formula": "F", "smiles": "[F]", "spin": "doublet", "⟨S²⟩_in_ωB97M-V": 0.752}], "run_times": ["search over shapes, conformers and spins, with the learned potential OrbMol-v2, 2 runs (3 to 4 atoms): 11 to 16 s each on 4 vCPUs (AMD EPYC).", "PBE0-D3(BJ) relaxations and vibrations, in the DFT code, 3 runs (1 to 4 atoms): 4 to 815 s each on 4 vCPUs (AMD EPYC).", "single points in four functionals, with PBE0's charges and bond orders, in the DFT code, 3 runs (1 to 4 atoms): 3 to 153 s each on 4 vCPUs (AMD EPYC).", "PBE0 single points without and with spin–orbit coupling, in the DFT code, 3 runs (2 to 4 atoms): 3 to 35 s each on 4 vCPUs (AMD EPYC).", "CCSD(T) in a triple-zeta basis, and MP2 in a quadruple-zeta one, in the DFT code, 2 runs (3 to 4 atoms): 16 to 74 s each on 8 vCPUs (AMD EPYC).", "CCSD(T) in a triple-zeta basis, and MP2 in a quadruple-zeta one, in the DFT code (1 atoms): 4 s on 4 vCPUs (AMD EPYC).", "PBE0-D3(BJ) single points of the two unrelaxed fragments, in the DFT code (3 atoms): 53 s on 4 vCPUs (AMD EPYC)."]}